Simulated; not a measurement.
{"formula": "Rb4Mg3H10", "space_group": "Cmce", "property": "point defect", "of": {"defect": "interstitial H"}, "method": {"name": "r²SCAN supercell at one k-point, searched from several starting structures in PBEsol, corrected for its size, and set against HSE06's band edges", "program": "VASP 6.6.1, with our DFT code for the band edges and the permittivity, and pydefect 0.10.1 for the correction", "known_error": "Hydrogen's levels were 0.07 eV from measured ones on average in eight semiconductors, though in wide gaps it came out deep where a shallow state is also seen; formation energies were 0.5 eV off for Schottky and Frenkel pairs, nearly all in halides, and a like calculation of neutral oxygen vacancies was 0.8 eV off."}, "notes": ["Charges from +1 to −1 were calculated, in a supercell of 102 atoms whose images lie 11.4 Å apart. There, at one mean-value k-point, away from Γ, VASP relaxed eleven defect structures with PBEsol, and then, with r²SCAN, the best at each charge that the defect held. A relaxation stops, often at its first step in the second functional, once it is predicted to gain under 4 meV more in the first or 8 meV in the second, and that gain is counted. One that runs out of steps may have up to 50 meV left. The size correction (after Kumagai and Oba) uses a static permittivity of 6.8 to 10.8 by axis.", "Only its likeliest places were calculated, so a lower one may have been missed. Only the nearest neighbours are listed, so longer bonds may be left out. HSE06 often makes so wide a gap too narrow, by a few tenths of an eV or, in the widest, by over 2 eV, so levels may lie further from one edge or both than is given, and one just inside the true gap may be missed. The edges' error also passes into the formation energies of charged states, and of those with a shallow or localised carrier.", "The remaining notes are on the crystal's structure and ground state.", "The gap in r²SCAN is typically 20 to 30% too narrow, by our tests."], "values": {"host_band_gap_eV": 4.46, "stable_charges": [1, -1], "transition_levels": [{"charges": "+1/-1", "above_valence_band_eV": 2.66, "below_conduction_band_eV": 1.8}], "formation_energy_with_fermi_level_at_valence_band_top_eV": {"+1": -0.86, "0": 1.98, "-1": 4.47}, "formation_energy_with_fermi_level_in_mid_gap_eV": 1.37, "growth_for_these_energies": {"chemical_potentials_from_elements_at_0_K_eV": {"H": -0.55}, "in_equilibrium_with": ["elemental Mg", "solid Rb₂MgH₄ (structure by analogy)"]}, "capture_of_a_carrier": {"charge_before": -1, "captures": "hole", "zero_phonon_line_eV": 2.49, "relaxation_energy_eV": 1.91, "mean_phonon_energy_meV": null, "huang_rhys_factor": null, "classical_barrier_to_nonradiative_capture_eV": null, "emission_peak_if_radiative_eV": null, "emission_width_at_300_K_eV": null}}, "structure": {"cell": {"a": 6.004, "b": 14.091, "c": 13.393}, "sites": [["Rb", "8f", 0, 0.04, 0.3611], ["Rb", "8f", 0, 0.243, 0.1042], ["Mg", "4a", 0, 0, 0], ["Mg", "8f", 0, 0.1239, 0.844], ["H", "8e", 0.25, 0.3856, 0.25], ["H", "8f", 0, 0.0252, 0.1447], ["H", "8f", 0, 0.2426, 0.3554], ["H", "16g", 0.2135, 0.0988, 0.9616]], "relaxed_in": "r²SCAN", "starting_structure": "a calculated one from the Materials Project"}, "ground_state": {"method": "r²SCAN", "program": "our DFT code", "energy_above_hull_meV_per_atom": 0, "magnetic_order": "none"}, "notes_on_the_results": {"notes": ["Aligned by the mean electrostatic potential, HSE06's valence-band top lies 0.39 eV below r²SCAN's, and its conduction-band bottom 0.12 eV above r²SCAN's, whose gap is 3.95 eV with the supercell's settings. Unless it is said below, a deep level stays put while those edges move, so its depth changes by that edge's shift.", "The level (+1/−1) takes more than one electron at once (negative U), and there the charge 0 lies 0.17 eV higher.", "At a charge of −1, it has 1 Mg at 1.97 Å and 3 Rb at 2.72 to 2.83 Å, and one H atom has moved 0.9 Å away from it. At a charge of +1, it has 1 H at 0.77 Å, and one H atom has moved 0.7 Å towards it.", "By these energies the crystal can't form from H₂ at 1000 K and 1 bar (−0.71 eV for H), so the growth that needs the least of that gas is taken, whether or not it is the best. From H₂ gas at 1000 K and 1 bar, whatever else that would form, H⁺ costs −0.70 eV with the Fermi level at the valence-band top.", "At a charge of −1 the defect can capture a hole from the valence-band top, which frees 2.49 eV. The atoms then rearrange, by 6.5 amu^½ Å in mass-weighted distance, and give 1.91 eV to phonons, so the emission peaks at 0.58 eV. Of that relaxation, 0.28 eV is the correction for the cell's size, mostly for the ions' polarisation beyond it. The motion and its forces are only those within the cell. An atom moves by 1.5 Å or more, so that distance is too long if a like site lies nearer. By the forces that set off that motion, the phonons' mean energy is 31 meV, and so the Huang–Rhys factor is 62. That makes the band 0.57 eV wide at half its height in the cold, and 0.78 eV at 300 K. The two states' parabolas cross 0.04 eV up, which is the classical barrier to capture without light. Any error in HSE06's gap passes into these energies. This capture is at the level (0/−1), 2.49 eV above the valence-band top and 1.98 eV below the conduction-band bottom. That isn't among the levels above, since the state at a charge of 0 misses being stable by 0.17 eV where it comes nearest. In that state, with one unpaired electron and 56% of the atoms' spin on one Mg, one H and two Rb, it has 1 H at 0.82 Å, and one H atom has moved 1.4 Å towards it. One pair of parabolas doesn't describe so long a move, so the phonons' energy, the Huang–Rhys factor and the barrier can't be trusted. By these energies so much of what the capture frees goes to phonons that it would hardly give light, so its peak and width are only for information. The hole is taken from its band's edge, though by this method it first traps itself in this crystal, by 0.47 eV, which would lower the zero-phonon line by as much. In our tests in GaN, this method's emission peaks were 0.15 to 0.9 eV too low.", "With the Fermi level less than 0.86 eV above the valence-band top its energy is below zero, so it would form until it had pushed the Fermi level back."]}, "run_times": {"this_property": ["Our DFT code, r²SCAN single point (34 atoms, 16 k-points): 17 s on 4 vCPUs (Intel Xeon).", "Our DFT code, HSE06 single point with band energies (34 atoms, 12 k-points, bands at 4 k-points): 3.0 min on 16 vCPUs (Intel Xeon).", "Our DFT code, r²SCAN single point with band energies (34 atoms, 40 k-points, bands at 4 k-points): 16 s on 16 vCPUs (Intel Xeon).", "Our DFT code, r²SCAN DFPT Γ-point phonons, permittivity and Born charges with their ground state (34 atoms, 16 k-points, further k-points of its own for the field's response): 1.7 min on 16 vCPUs (Intel Xeon).", "pydefect, finite-size charge corrections, 12 runs: 2 to 3 s each on 4 vCPUs, summing to 29 s.", "Its runs, timed or not, include those on the perfect crystal, and any on an element, but not those behind its hull of competing phases."]}}